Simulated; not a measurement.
{"title": "A matched pair for the selective deposition of Ru: Ru(EtCp)(dmpd), with BuSH as the inhibitor, on Ru(0001) and on SiOCH", "precursor": "Ru(EtCp)(dmpd) [(2,4-dimethylpentadienyl)(ethylcyclopentadienyl)ruthenium]", "inhibitor": "BuSH [butanethiol]", "co-reactant": "H₂ [hydrogen]", "series": ["Selective deposition: each precursor, after BuSH [butanethiol], on two surfaces. The first is bare Ru(0001), and the second is methylated amorphous SiO₂ (a model of SiOCH), with 2.8 Si–CH₃ and 1.4 OH per nm²", "Selective deposition: Ru(EtCp)(dmpd) [(2,4-dimethylpentadienyl)(ethylcyclopentadienyl)ruthenium], after each inhibitor, on two surfaces. The first is bare Ru(0001), and the second is methylated amorphous SiO₂ (a model of SiOCH), with 2.8 Si–CH₃ and 1.4 OH per nm²"], "method": "Plane-wave PAW DFT, on periodic slabs. Learned potentials quenched any glass and proposed the poses and paths, and r²SCAN+rVV10 refined the lowest, so it gives the structures, bond lengths and charges. The other functionals' energies are single points on those structures, with hybrids only where the slab has a gap. A lower pose or path may exist, and only a few sorts of first reaction were searched. On a layer those were up to three sorts at what is left of the surface, and one attack on the inhibitor.", "known_errors": "Such calculations failed our test of whether they predict a measured selectivity. A kinetic rule, which we fixed beforehand, turned their energies into a call of growth on one surface, on the other, or with no selectivity. It was right for 22 of 50 published cases (44%), where always saying “no selectivity” is right for 25. Of the 25 selective cases it got 6 and had 3 backwards, and it called 9 of the other 25 selective. Where all the functionals agreed it was right for 19 of 38. On 24 further cases it got 11, as does that same guess. This tests the slabs, the energies and that rule together, and says nothing of any one energy's accuracy. The simpler comparisons of rates that are given here weren't tested themselves, and neither they nor the methods' agreement should be read as a forecast of whether or where a film grows. Each surface is one small, ideal patch, which is taken to stay as it is. A rate is that of the most reactive site that was found, however scarce, so a face with few such sites can seem as reactive as one with many. Steps, grain boundaries, dirt, later reactions, the precursor's decomposition in the gas and the growth of nuclei are left out, so a ratio of first steps' rates isn't a film's selectivity. This method's transition states missed our check against measurements: r²SCAN+rVV10 put 18 of 19, mostly of small molecules on silicon and metals, lower against the gas than experiments do, and was off by 0.38 eV on average (76% of their mean size, or 3.7 decades in a rate at 250 °C), and rev-vdW-DF2 by 0.30 eV (59%). A second check judged r²SCAN+rVV10's mean errors by pass marks that we fixed beforehand. Its measurements are mostly of small molecules, and its desorptions mostly of weakly bound ones, near 200 K. The 55 free-energy barriers to desorption from metals were 22% off, mostly too high, which passes, but is no better than guessing one value for all (rev-vdW-DF2 was 30% off, mostly too low, and misses). Without Au and Ag r²SCAN+rVV10's error is 32%, which would miss. The 31 on bare oxides and graphite were 18% off, which passes (rev-vdW-DF2 was 29% off, and misses). The 20 prefactors of desorption were 1.5 decades off, mostly too high, which only just passes, but is no better than guessing one value for all. The 16 free-energy barriers to a first reaction on metals were 26% off, mostly too low, which misses (rev-vdW-DF2 was 26% off, mostly too low, and misses). The 14 free-energy barriers to a layer's decomposition on metals were 51% off, mostly too high, which misses, and is no better than guessing one value for all (rev-vdW-DF2 was 50% off, and misses). The worst was four times too high, in a perfect layer that left its fragments no free site, and 3 more layers gave no value. The 10 chances that a precursor reacts at a collision were 4.2 decades off, too high in 8, which misses, and is no better than guessing one value for all (rev-vdW-DF2 was 4.0 decades off, too high in 8, and misses). About half of those references are our estimates from the dose that saturates a face, whereas the calculation is for its best site. The 12 chances that H₂ or CH₄ reacts at a collision with a metal were 1.6 decades off, too high in 12, which passes (rev-vdW-DF2 was 1.0 decades off, too high in 10, and passes). The 43 full layers' densities were 27% off, which misses. On metals the outcome was right for 42 of 43 molecules that react on heating, and 18 of 27 that leave whole, which misses. Another 5 of its slowest cases hadn't ended. No rate was checked for a precursor of Mo, Ru or Hf, on a native oxide, or for any precursor on a layer. The SiOCH slab may not be in its lowest form. ", "definitions": "Energies are electronic ones, in eV, with no zero-point term. A binding energy, a top and a reaction energy count from the surface and the molecule apart, and are negative where they lie lower. A reaction's top is its highest saddle, or what stands in for one, and its products may lie higher still. Its barrier is that top above the whole molecule's bound state, as it's given. No barrier was searched between that state and the gas or a path's start, so the desorption barrier is taken as the binding's size. A reaction's values are those of the site where its path was followed, and its product may lie lower at another. A table of the fastest reaction's rates takes each method's own fastest at each temperature. But on a layer each reaction's way in from the gas was followed too, and gives the top where it's the harder step. A layer's loss counts from the intact layer, with any co-reactant apart. It's that of one of the better-held molecules, so a weaker one may go sooner, and the last ones later. A method that has no value for it is given r²SCAN+rVV10's in the fates. Those and the uptakes are a freshly dosed layer's, before any co-reactant. A star marks what is bound to the surface, and ·H a molecule or ligand that has taken up a hydrogen.", "rates": {"about": "Rates are by transition-state theory, from each named method's energies on r²SCAN+rVV10's structures, with a value for each temperature. The spread is the range of the methods' logarithms. rev-vdW-DF2 and optB88-vdW are close kin, so their agreement shows little. Gases are ideal, with their translation, rigid rotation, symmetry number and spin. Calculated vibrations are r²SCAN+rVV10's harmonic ones, of the whole molecule and of the surface's light atoms that it engages. A small imaginary one counts as real, and any under 50 cm⁻¹ is raised to that. Estimated vibrations come from a rule of ours, which turns a gas's rigid motions into soft vibrations and is fitted to calculated ones, so their prefactors are only typical ones. On 919 calculated states, most of them outside that fit, it misses the free energy's thermal part by 12% on average (about 13-fold in a rate at 280 °C), and by far more with bulky ligands, so it's shifted to match a like calculated state where there is one. For a bulky precursor that is bonded or reacting on an insulator's layer, that shift instead comes from fits of ours to how tightly its structure is held, made on about 4,000 calculated states. With each face left out in turn, they miss those states' thermal part by 5% on average (about threefold in a rate at 250 °C). They're less sure in the most crowded states, and at a top that is no saddle. On a conductor's layer the same fits are used, and are less sure, since they were made on insulators. They're corrected there by half of their mean miss on the clean face, for that precursor or else for others. Every site is taken to cover 0.2 nm², to match the calculated one, to ignore its neighbours and to trap each molecule that strikes it while it's empty. Desorption follows from that by detailed balance. “At once” marks a constant over kT/h, about 10¹³ s⁻¹, where this theory fails and no spread is given. A reaction's rate is how fast an unreacted site is converted for good, if that were its only reaction. A product can fall back until its by-product leaves, or until a further step uses it up, which is assumed to take a second. Only the time that a site spends unreacted is counted, so a rate can exceed that step's. A layer's group that leaves as a molecule counts as lost only once it's in the gas. An H atom that splits off an arriving molecule on a metal is assumed not to return. The rate includes the wait for a molecule, so it can't exceed the collisions, and methods that all reach that limit may still differ on the barrier. Tunnelling, other conformers and a weakly bound molecule's free gliding are left out, so the spread isn't the whole error. These are single steps on an ideal face, and not rates of growth.", "celsius": [150, 250, 350], "pressures_Pa": {"precursor": 10, "inhibitor": 100, "co-reactant": 100}}, "surfaces": {"Ru(0001)": {"is": "bare Ru(0001)", "work_function_eV": {"r²SCAN+rVV10": 5.15}}, "SiOCH": {"is": "methylated amorphous SiO₂ (a model of SiOCH), with 2.8 Si–CH₃ and 1.4 OH per nm²", "note": "This is one patch of 1.5 nm² of one glass, whose sites differ from each other and from other patches'. It has strained small rings, and hollows about 5 Å deep. Its methyls are all on top, where a real low-k film also has them inside, and often pores.", "slab's_band_edges_from_the_vacuum_eV": {"r²SCAN+rVV10": {"highest_filled": -7.73, "lowest_empty": -1.43}, "HSE06-D3(BJ)": {"highest_filled": -8.57, "lowest_empty": -1.24}}}}, "precursor_on_the_clean_surfaces": {"Ru(0001)": {"cell": "1.01 nm², 64 atoms before the gas, 3×3 k-points and 510 eV", "doubts": ["Some of these results are doubtful; see the notes after them."], "whole_molecule": {"shortest_distances_Å": {"its Ru to the face's Ru": 2.6, "its C to the face's Ru": 2.1}, "its_most_stretched_bond": "Ru–C, by 100%", "bader_charge_of_the_bound_molecule_e": -0.73, "binding_energy_eV": {"r²SCAN+rVV10": -3.23, "rev-vdW-DF2": -2.71, "optB88-vdW": -2.52, "spread": "0.71 eV (22%)"}, "vibrations": "calculated", "desorption": {"log10_prefactor_per_second_at_250_C": 19.5, "log10_rate_constant_per_second": {"r²SCAN+rVV10": [-21.1, -13.4, -8.1], "rev-vdW-DF2": [-14.9, -8.3, -3.9], "optB88-vdW": [-12.7, -6.5, -2.3], "spread": [8.4, 6.9, 5.8]}}}, "fastest_reaction_by_r²SCAN+rVV10_at_250_C": {"equation": "Ru(EtCp)(dmpd) → C₁₄H₁₉Ru* + H*, by C–H scission", "doubts": ["Its top is the highest structure on the lowest way through all that DFT's search calculated, and may be no true saddle.", "Some of these results are doubtful; see the notes after them."], "sort": "scission of one of its C–H bonds", "lengths_at_its_top_Å": {"C–H, parting": 1.54}, "bader_charge_of_the_gas's_atoms_at_its_end_e": -1.09, "reaction_energy_eV": {"r²SCAN+rVV10": -3.53, "rev-vdW-DF2": -2.98, "optB88-vdW": -2.74, "spread": "0.79 eV (22%)"}, "vibrations": "calculated", "log10_prefactor_per_second_at_250_C": 13.0, "notes_on_the_results": {"doubts": ["An approximate top stands in for its transition state, so its rate is rough."]}}, "notes_on_the_results": {"doubts": ["The bound molecule comes within 2.5 Å of its periodic image, so its energy includes that contact.", "The bound molecule has a bond far longer than in the gas (Ru–C, by 100%), so it's only loosely called whole. Its binding, and the barriers that count from it, are those of a molecule that has already opened or partly come apart."]}}}, "inhibitor_on_the_clean_surfaces": {"Ru(0001)": {"cell": "1.01 nm², 64 atoms before the gas, 3×3 k-points and 510 eV", "whole_molecule": {"shortest_distances_Å": {"its S to the face's Ru": 2.3}, "bader_charge_of_the_bound_molecule_e": -0.01, "binding_energy_eV": {"r²SCAN+rVV10": -2.08, "rev-vdW-DF2": -1.77, "optB88-vdW": -1.71, "spread": "0.37 eV (18%)"}, "vibrations": "calculated", "desorption": {"log10_prefactor_per_second_at_250_C": 18.3, "log10_rate_constant_per_second": {"r²SCAN+rVV10": [-5.8, -1.2, 1.9], "rev-vdW-DF2": [-2.1, 1.8, 4.5], "optB88-vdW": [-1.4, 2.4, 4.9], "spread": [4.4, 3.6, 3.0]}}}, "fastest_reaction_by_r²SCAN+rVV10_at_250_C": {"equation": "BuSH → SBu* + H*, by S–H scission", "sort": "scission of its S–H bond", "lengths_at_its_top_Å": {"S–H, parting": 1.4}, "bader_charge_of_the_gas's_atoms_at_its_end_e": -0.54, "reaction_energy_eV": {"r²SCAN+rVV10": -3.55, "rev-vdW-DF2": -3.14, "optB88-vdW": -3.02, "spread": "0.53 eV (15%)"}, "vibrations": "calculated", "log10_prefactor_per_second_at_250_C": 12.3}, "other_reactions": [{"equation": "BuSH → C₄H₉S* + H*, by C–H scission", "doubts": ["Some of these results are doubtful; see the notes after them."], "r²SCAN+rVV10": {"reaction_energy_eV": -2.51}, "notes_on_the_results": {"doubts": ["Its reaction energy is that of a lower form of the product, to which no way was calculated."]}}]}, "SiOCH": {"cell": "1.45 nm², 109 atoms before the gas, 1×1 k-points and 540 eV", "whole_molecule": {"shortest_distances_Å": {"its S to the face's H": 2.22, "its H to the face's O": 2.27}, "bader_charge_of_the_bound_molecule_e": 0.06, "binding_energy_eV": {"r²SCAN+rVV10": -0.76, "rev-vdW-DF2": -0.75, "optB88-vdW": -0.96, "HSE06-D3(BJ)": -0.87, "ωB97M-V": -0.77, "spread": "0.21 eV (28%)"}, "vibrations": "calculated", "desorption": {"log10_prefactor_per_second_at_250_C": 16.9, "log10_rate_constant_per_second": {"r²SCAN+rVV10": [9.3, 10.8, 11.7], "rev-vdW-DF2": [9.4, 10.8, 11.8], "optB88-vdW": [6.8, 8.8, 10.1], "HSE06-D3(BJ)": [7.9, 9.6, 10.8], "ωB97M-V": [9.1, 10.6, 11.6], "spread": [2.6, 2.0, 1.7]}}}, "fastest_reaction_by_r²SCAN+rVV10_at_250_C": {"equation": "OH* + BuSH → SBu* + H₂O", "sort": "condensation of its S–H with the face's O–H group", "lengths_at_its_top_Å": {"S–H, parting": 1.76, "Si–O, parting": 1.8, "H–O, forming": 1.11, "Si–S, forming": 2.4}, "reaction_energy_with_the_by_product_in_the_gas_eV": {"r²SCAN+rVV10": 0.29, "rev-vdW-DF2": 0.25, "optB88-vdW": 0.14, "HSE06-D3(BJ)": 0.13, "ωB97M-V": 0.24, "spread": "0.16 eV (55%)"}, "desorption_barrier_of_the_by_product_eV": {"r²SCAN+rVV10": 0.32, "rev-vdW-DF2": 0.26, "optB88-vdW": 0.31, "HSE06-D3(BJ)": 0.26, "ωB97M-V": 0.28, "spread": "0.06 eV (19%)"}, "vibrations": "calculated and estimated", "log10_prefactor_per_second_at_250_C": 11.5}, "other_reactions": [{"equation": "BuSH → SBu* + H*, by S–H scission, opening one of the face's Si–O bonds", "r²SCAN+rVV10": {"reaction_energy_eV": -0.4}, "notes_on_the_results": {"doubts": ["At 250 °C its product mostly falls back."]}}]}}, "inhibitor_layers": {"Ru(0001)": {"form": "a layer of C₄H₉S from BuSH, held by S–Ru bonds (BuSH → C₄H₉S* + ½ H₂)", "molecules_in_the_cell": 9, "molecules_per_nm2": 5.7, "height_Å": 7.7, "bonds_to_the_face": {"S–Ru": {"for_each_molecule": 2.8, "mean_Å": 2.37}}, "share_of_the_face_hidden_from_above": 0.99, "widest_opening_from_above_Å": 0.2, "widest_opening_with_one_missing_Å": 2.3, "energy_of_adding_the_first_eV": {"r²SCAN+rVV10": -2.93, "rev-vdW-DF2": -2.64, "optB88-vdW": -2.6, "spread": "0.33 eV (11%)"}, "loss_by_heat": {"equation": "C₄H₉S* → C₄H₉* + S*", "doubts": ["Some of these results are doubtful; see the notes after them."], "reaction_energy_eV": {"r²SCAN+rVV10": 0.16, "rev-vdW-DF2": 0.11, "optB88-vdW": 0.09, "spread": "0.07 eV (44%)"}, "vibrations": "calculated and estimated", "log10_rate_of_crossing_its_top_per_molecule_per_second": {"r²SCAN+rVV10": [4.7, 6.3, 7.4], "rev-vdW-DF2": [5.4, 6.8, 7.8], "optB88-vdW": [5.0, 6.5, 7.6], "spread": [0.7, 0.5, 0.4]}, "notes_on_the_results": {"doubts": ["By r²SCAN+rVV10 at 250 °C its product mostly falls back, so its rate of crossing is an upper limit on its decomposing by this path.", "In C₄H₉S* → C₄H₉* + S* nothing was followed to the gas. Its products were reached by no joined path, and may still lie far above their lowest places. So the molecule may decompose nearly as fast as it crosses that top.", "Its reaction energy is that of a lower form of the product, to which no way was calculated.", "The layer is crowded, in that its weakest molecule gains 1.0 eV less than a lone one in r²SCAN+rVV10. Any one molecule's loss can relieve that, so a fast loss may only thin the layer.", "Some states of C₄H₉S* → C₄H₈ + SH* were found at another of the layer's molecules than its first path, so the atoms that are listed for those may be a bystander's."]}}, "loss_by_H₂": {"equation": "C₄H₉S* + H₂ → BuSH + H*", "doubts": ["Some of these results are doubtful; see the notes after them."], "note": "In r²SCAN+rVV10 its top is crossed far faster than this, and the rate is set by the escape of what leaves.", "reaction_energy_with_the_by_product_adsorbed_eV": {"r²SCAN+rVV10": 0.46, "rev-vdW-DF2": 0.58, "optB88-vdW": 0.65, "spread": "0.19 eV (41%)"}, "reaction_energy_with_the_by_product_in_the_gas_eV": {"r²SCAN+rVV10": 1.57, "rev-vdW-DF2": 1.49, "optB88-vdW": 1.74, "spread": "0.25 eV (16%)"}, "vibrations": "calculated", "log10_rate_per_molecule_per_second": {"r²SCAN+rVV10": [-9.5, -5.2, -2.9], "rev-vdW-DF2": [-7.8, -4.5, -2.4], "optB88-vdW": [-10.8, -6.9, -4.3], "spread": [3.0, 2.4, 1.9]}, "notes_on_the_results": {"doubts": ["Another proposed path, which might be lower, came to nothing in DFT.", "A stretch of its way has no located saddle, and a higher one may lie there.", "Its saddle is very loose, or another motion's.", "This is of H₂'s binding. No bound state of the whole molecule was found.", "The layer is crowded, in that its weakest molecule gains 1.0 eV less than a lone one in r²SCAN+rVV10. Any one molecule's loss can relieve that, so a fast loss may only thin the layer."]}}}, "SiOCH": {"no_layer": "No layer was built, since by r²SCAN+rVV10 the whole molecule leaves within a second even at 100 °C, and no reaction that was found would leave a lasting product within an hour at 1 kPa and up to 400 °C."}}, "precursor_on_a_full_layer": {"Ru(0001)": {"note": "These take the layer as given, though r²SCAN+rVV10 doesn't show it to stay at 150 or 250 or 350 °C.", "whole_molecule": {"shortest_distances_Å": {"its C to an inhibitor's H": 2.73}, "height_of_its_Ru_above_the_undisturbed_layer's_highest_heavy_atom_Å": 3.6, "bader_charge_of_the_bound_molecule_e": 0.02, "binding_energy_eV": {"r²SCAN+rVV10": -0.54, "rev-vdW-DF2": -0.44, "optB88-vdW": -0.7, "spread": "0.26 eV (48%)"}, "vibrations": "estimated", "desorption": {"log10_rate_constant_per_second": {"r²SCAN+rVV10": ["at once", "at once", "at once"], "rev-vdW-DF2": ["at once", "at once", "at once"], "optB88-vdW": [11.9, "at once", "at once"]}}}}}, "precursor_on_a_layer_with_one_molecule_missing": {"Ru(0001)": {"note": "These take the layer as given, though r²SCAN+rVV10 doesn't show it to stay at 150 or 250 or 350 °C.", "whole_molecule": {"shortest_distances_Å": {"its H to an inhibitor's H": 2.13}, "height_of_its_Ru_above_the_undisturbed_layer's_highest_heavy_atom_Å": 2.4, "bader_charge_of_the_bound_molecule_e": 0.01, "binding_energy_eV": {"r²SCAN+rVV10": -0.63, "rev-vdW-DF2": -0.55, "optB88-vdW": -0.82, "spread": "0.27 eV (43%)"}, "vibrations": "estimated", "desorption": {"log10_rate_constant_per_second": {"r²SCAN+rVV10": [12.7, "at once", "at once"], "rev-vdW-DF2": ["at once", "at once", "at once"], "optB88-vdW": [10.4, 12.1, "at once"]}}}, "fastest_reaction_by_r²SCAN+rVV10_at_250_C": {"equation": "Ru(EtCp)(dmpd) → C₁₄H₁₉Ru* + H*, by C–H scission", "doubts": ["Its way in between the inhibitors wasn't followed all the way from the gas, and may have a higher point.", "Some of these results are doubtful; see the notes after them."], "sort": "scission of one of its C–H bonds", "lengths_at_its_top_Å": {"C–H, parting": 1.72}, "reaction_energy_eV": {"r²SCAN+rVV10": 1.39, "rev-vdW-DF2": 1.86, "optB88-vdW": 1.57, "spread": "0.47 eV (34%)"}, "vibrations": "estimated", "log10_prefactor_per_second_at_250_C": 11.1, "notes_on_the_results": {"doubts": ["By r²SCAN+rVV10 at 250 °C its H could return within a second, so its rate holds only if that H is carried off."]}}}}, "comparison": {"about": "These are calculated steps on ideal slabs, and no forecast of whether or where a film grows, even where the methods agree. A rule that we built on such steps called 22 of 50 published cases of selective deposition rightly (44%), where always saying “no selectivity” gets 25. What follows comes from the same states as the rates above. The precursor's uptake is how often an empty site gains it for at least a second. Where the bound molecule stays that long, every collision is assumed to count, less any that a calculated saddle before that state turns back. Otherwise it's the collisions times the chance of its likeliest reaction that leaves its central atom there. It has a range where a product can fall back or carry that atom off, or where the whole molecule, if it ignored its neighbours, would fill most sites but leaves within a second, as the further step that uses that state up takes a second or no time. Where r²SCAN+rVV10 has a by-product leave within that second, its calculated exit is the further step, and gives no range. By our own criterion the inhibitor stays where a lone molecule takes the layer's form within 100 s at 100 Pa, and then can't return to the gas within a second. A form that loses an H to a metal, or an acidic one to a bare metallic nitride's N or a metal's adsorbed O (whose hop to the metal is assumed), stays instead unless it's over 0.2 eV uphill in free energy, with that H adsorbed or gone as H₂ at 0.1 Pa, and always where we lack the H's energy. The layer is then taken to be complete, unless heat removes one of its molecules, or takes one over the top of a scission on a metal (other than a β hydrogen's), within a second, which may only thin it, and the precursor then has no rate. Nor has it where a form that wouldn't last crosses such a top, or loses one of two fragments other than H, sooner than it returns to the gas. Otherwise, where no form stays the surface is taken to be clean, though a few molecules may still break there, and where only another form does, whose layer wasn't calculated, the precursor has no rate. A layer is full by our own cut-off on what a further molecule gains, and a missing molecule's site is as it was before the inhibitor came. Further bonds, cross-links and reactions of a molecule's leftover ligands are left out, and only a few sorts of loss were searched. A form that has given off a by-product is assumed not to return, though on a hydroxylated oxide it might, by taking a neighbouring OH's proton.", "the_inhibitor's_fate": {"Ru(0001)": {"r²SCAN+rVV10": ["thins or decomposes", "thins or decomposes", "thins or decomposes"], "rev-vdW-DF2": ["thins or decomposes", "thins or decomposes", "thins or decomposes"], "optB88-vdW": ["thins or decomposes", "thins or decomposes", "thins or decomposes"]}, "SiOCH": {"r²SCAN+rVV10": ["reacts too slowly to stay", "reacts too slowly to stay", "reacts too slowly to stay"], "rev-vdW-DF2": ["reacts too slowly to stay", "reacts too slowly to stay", "reacts too slowly to stay"], "optB88-vdW": ["reacts too slowly to stay", "reacts too slowly to stay", "reacts too slowly to stay"], "HSE06-D3(BJ)": ["reacts too slowly to stay", "reacts too slowly to stay", "reacts too slowly to stay"], "ωB97M-V": ["reacts too slowly to stay", "reacts too slowly to stay", "reacts too slowly to stay"]}}, "log10_of_the_precursor's_uptake_on_Ru(0001)_over_that_on_SiOCH": {"without the inhibitor": {"r²SCAN+rVV10": ["11.2 to 12.7", 11.0, 9.5], "rev-vdW-DF2": ["11.8 to 13.3", 10.9, 9.7], "optB88-vdW": ["7.4 to 8.9", 7.7, 6.8], "spread": [4.4, 3.3, 2.9]}}, "at_250_C": {"the inhibitor": "By r²SCAN+rVV10, on Ru(0001) the inhibitor thins or decomposes, and on SiOCH it reacts too slowly to stay. On Ru(0001) heat breaks up a better-held molecule of the layer in very roughly 10^-6 s (C₄H₉S* → C₄H₉* + S*, +0.2 eV), though its fragments may rejoin. What that leaves can differ from the calculated gap.", "without the inhibitor": "By r²SCAN+rVV10, on Ru(0001) the precursor binds by 3.2 eV and stays, and is assumed to be taken up at every collision, which is an upper limit, as any barrier on its way in is left out. On Ru(0001) its bound state already has a bond far longer than in the gas, and so is partly reacted. On SiOCH the precursor is taken up by reacting (O–H* + Ru(EtCp)(dmpd) → O–Ru(EtCp)* + Hdmpd), at about 10^-7 s⁻¹. On SiOCH that reaction may have an easier way than the one that is given, so the rate may be too low. Its calculated uptake is at least tenfold faster on Ru(0001) by all 3 methods."}}, "run_times": {"about": "Measured hours of all the calculations that this pair draws on, most of which other records share. A card is a GPU.", "programs": ["dft", "dft", "PET-MAD-S 1.6.0", "dft-python", "simple-dftd3 1.7"], "r²SCAN+rVV10": {"core_hours": 2495.95, "card_hours": 0.28}, "rev-vdW-DF2": {"core_hours": 232.3}, "optB88-vdW": {"core_hours": 268.43}, "HSE06-D3(BJ)": {"core_hours": 2.3, "card_hours": 0.09}, "ωB97M-V": {"core_hours": 9.46, "card_hours": 0.19}, "searches, and other runs": {"core_hours": 833.23, "card_hours": 0.3}}}